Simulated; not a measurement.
{"formula": "La7Y2", "space_group": "P-62m", "property": "Bader charges", "method": {"name": "r²SCAN, with Bader's analysis of the density", "program": "our DFT code", "known_error": "In our tests on over 100 crystals, our DFT code's and VASP's mean charges of an element differed by 0.01 e in the median, and by about 0.3 e at most, in perchlorates, where our DFT code's match a calculation with all the electrons."}, "notes": ["Sites are numbered by element in the order of the structure's list, and are given only where an element's atoms differ by 0.05 e or more.", "A Bader charge is not an oxidation state: in a salt it's usually smaller, and in an alloy it also counts how the atoms share the space.", "Our own script averages the atoms' charges, and gives any maximum of the density on a bond between two like atoms of a non-metal or metalloid to those atoms."], "caution": "Some of these results are doubtful; see the notes after them.", "values": {"mean_charges_e": null}, "structure": {"cell": {"a": 10.255, "c": 3.667}, "sites": [["La", "1a", 0, 0, 0], ["La", "3f", 0.3649, 0, 0], ["La", "3g", 0.6951, 0, 0.5], ["Y", "2d", "1/3", "2/3", 0.5]], "relaxed_in": "r²SCAN", "starting_structure": "a calculated one from the Alexandria database"}, "ground_state": {"method": "r²SCAN", "program": "our DFT code", "energy_above_hull_meV_per_atom": 36, "magnetic_order": "ferrimagnetic", "kind_of_order_is_decided_in_this_method": false}, "notes_on_the_results": {"notes": ["A run for this analysis departs from the ground state's: a moment differs by 0.17 μB. So one of the two isn't converged, or they are in different states. For that reason its figures, which follow, don't count as the crystal's values.", "Bader charges, in e, as each element's mean: La +0.05 and Y −0.19.", "Where an element's atoms differ, their charges by site are: La1 −0.46, La2 +0.21 and La3 +0.07.", "The atoms' regions have mean volumes, in Å³, of: La 37.2 and Y 36.9.", "The remaining notes are on the crystal's structure and ground state.", "Another structure of this formula, one from Alexandria in space group P-31m, lies 19 meV per atom below the crystal.", "The magnetic order is undecided, since most of the net moment is that of La spins, alone or in chains or layers, on which the other spins' couplings largely cancel, and no order was obtained that differs only in that these alternate. DFT often gives a metal weak moments that the real one lacks, so this one's may not be real.", "In its magnetic order, a distortion shifts atoms by up to 0.03 Å, which is averaged out in the structure that is given."]}, "run_times": {"this_property": ["Our DFT code, r²SCAN single point with Bader charges, 2 runs (9 atoms, 350 k-points, spin-polarised): 4.0 to 4.6 min each on 16 vCPUs (Intel Xeon)."]}}